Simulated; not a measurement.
{"formula": "LaV2O6(IO3)", "space_group": "Pbcm", "property": "point defect", "of": {"defect": "V vacancy", "site": ["V", "4c", 0.4726, 0.25, 0]}, "method": {"name": "r²SCAN supercell at one k-point, searched from several starting structures in PBEsol, corrected for its size, and set against HSE06's band edges", "program": "VASP 6.6.1, with our DFT code for the band edges and the permittivity, and pydefect 0.10.1 for the correction"}, "notes": ["Each charge's spin was chosen at a k-point that splits degenerate levels, and in PBEsol unless another came close there, so a higher one may be the true one. Only the nearest neighbours are listed, so longer bonds may be left out.", "The remaining notes are on the crystal's structure and ground state.", "In our tests on thirteen oxides of pentavalent V, the gap in r²SCAN was from 13% narrower than the measured one to 30% wider, and more often wider."], "caution": "Some of these results are doubtful; see the notes after them.", "structure": {"cell": {"a": 7.105, "b": 14.63, "c": 7.285}, "sites": [["La", "4d", 0.1521, 0.0485, 0.25], ["V", "4c", 0.4726, 0.25, 0], ["V", "4d", 0.1789, 0.7711, 0.25], ["I", "4d", 0.2961, 0.4421, 0.25], ["O", "4c", 0.7442, 0.25, 0], ["O", "4d", 0.0095, 0.6951, 0.25], ["O", "4d", 0.0833, 0.8735, 0.25], ["O", "4d", 0.4619, 0.7768, 0.25], ["O", "4d", 0.4773, 0.9953, 0.25], ["O", "8e", 0.1761, 0.5082, 0.0718], ["O", "8e", 0.3404, 0.1591, 0.0416]], "relaxed_in": "r²SCAN", "starting_structure": "a measured one from the Crystallography Open Database"}, "values": {"stable_charges": null, "transition_levels": null, "formation_energy_with_fermi_level_at_valence_band_top_eV": null, "formation_energy_with_fermi_level_in_mid_gap_eV": null}, "ground_state": {"method": "r²SCAN", "program": "our DFT code", "energy_above_hull_meV_per_atom": 0, "magnetic_order": "none"}, "notes_on_the_results": {"notes": ["Charges from +3 to −5 were calculated, in a supercell of 104 atoms whose images lie 10.2 Å apart. There, at one mean-value k-point, away from Γ, VASP relaxed 72 defect structures with PBEsol, and then, with r²SCAN, the best at each charge that the defect held. A relaxation stops, often at its first step in the second functional, once it is predicted to gain under 4 meV more in the first or 8 meV in the second, and that gain is counted. One that runs out of steps may have up to 50 meV left. The size correction (after Kumagai and Oba) uses a static permittivity of 12 to 22 by axis. Of two sites it is on the one that is lowest at a charge of −5, by 2.55 eV in PBEsol. Its other charges were started only there, and on another site its levels may differ.", "The band edges are HSE06's, by our DFT code, 4.0 eV apart. Aligned by the mean electrostatic potential, HSE06's valence-band top lies 0.61 eV below r²SCAN's, and its conduction-band bottom 0.55 eV above r²SCAN's, whose gap is 2.80 eV with the supercell's settings. These values leave out spin–orbit coupling, which hardly changes the ground state's gap. Unless it is said below, a deep level stays put while those edges move, so its depth changes by that edge's shift.", "The defect's levels aren't settled, since at a charge of −1 a run didn't finish or didn't settle.", "The study goes on without counting those runs of the defect, so none of the numbers below is settled. As the Fermi level rises through the gap, the defect's charge goes from +3 to +1, then −1, then −5. (+3/+1) lies 0.36 eV above the valence-band top and 3.60 eV below the conduction-band bottom. It takes more than one electron at once, but there the charge +2 lies 0.08 eV higher, so near that a negative U isn't shown. (+1/−1) lies 1.46 eV above the valence-band top and 2.50 eV below the conduction-band bottom. It takes more than one electron at once (negative U), and there the charge 0 lies 0.22 eV higher. (−1/−5) lies 3.10 eV above the valence-band top and 0.85 eV below the conduction-band bottom. It takes more than one electron at once (negative U), and there the charge −2 lies 0.17 eV higher, −3 lies 0.73 eV higher and −4 lies 0.51 eV higher.", "At a charge of −5, its 5 nearest O (at first 1.66 to 1.93 Å away) move by 0.2 to 0.4 Å outwards. At a charge of −1, with two unpaired electrons and 95% of the atoms' spin on two O, its 5 nearest O (at first 1.66 to 1.93 Å away) move by up to 0.2 Å outwards and 0.3 Å inwards, and two O have formed a bond of 1.21 Å. At a charge of +1, with two unpaired electrons and 96% of the atoms' spin on two O, one O atom nearby moves 1.4 Å, and then has 1 O at 1.22 Å, while one other O atom moves 1.2 Å, and 4 atoms have between them formed 2 O–O bonds of 1.22 to 1.46 Å. At a charge of +3, one O atom nearby moves 2.0 Å, into the empty site, and then has 1 O at 1.23 Å.", "Formation energy, not settled: 1.77 eV with the Fermi level in mid-gap (0.12 eV at the valence-band top and −3.61 eV at the conduction-band bottom), with a chemical potential, counted from the element at 0 K, of −8.67 eV for V, in equilibrium with solid LaVO₄ from the Materials Project and solid V₂O₅ from our own calculations. By these energies the crystal can't form from I₂ and O₂ at 1000 K and 1 bar (−1.06 eV for I and −1.10 eV for O), so the growth that needs the least of those gases is taken, whether or not it is the best. Where the energy is below zero, the defect would form until it had moved the Fermi level.", "At a charge of +1 the defect can capture an electron from the conduction-band bottom, which frees 2.28 eV. Its luminescence isn't settled, since its levels aren't, so these numbers are only for information. The atoms then rearrange, by 11.3 amu^½ Å in mass-weighted distance, and give 1.69 eV to phonons, so the emission peaks at 0.59 eV. Of that relaxation, 0.17 eV is the correction for the cell's size, mostly for the ions' polarisation beyond it. The motion and its forces are only those within the cell. An atom moves by 1.5 Å or more, so that distance is too long if a like site lies nearer. By the forces that set off that motion, the phonons' mean energy is 29 meV, and so the Huang–Rhys factor is 57. That makes the band 0.53 eV wide at half its height in the cold, and 0.73 eV at 300 K. The two states' parabolas cross 0.05 eV up, which is the classical barrier to capture without light. Any error in HSE06's gap passes into these energies. This capture is at the level (+1/0), 1.68 eV above the valence-band top and 2.28 eV below the conduction-band bottom. That isn't among the levels above, since the state at a charge of 0 misses being stable by 0.22 eV where it comes nearest. In that state, with one unpaired electron and 92% of the atoms' spin on two O, one O atom nearby moves 1.7 Å, into the empty site, and then has 2 O at 1.27 to 1.51 Å.", "At a charge of −1 and −3 at least one starting structure didn't settle, or rearranged the whole cell, and is left out. At a charge of −3 or above, the vacancy's holes can bond the anions around it in many ways. So further starting structures brought those anions together, or moved one towards the empty site. The most promising new structures, if any, were also relaxed in r²SCAN, and count where it finds them clearly lower. A still lower one isn't ruled out. At a charge of −5 the correction for the cell's size is 2.5 eV. It takes the charge as a point, and hasn't been tested here at so high a charge, so what rests on that state is less sure than usual. Not every starting structure settled in the search for a distortion that traps a hole at a charge of −5, so a lower state at a charge of −4 may have been missed.", "These further numbers aren't settled. At a charge of −4 the search for a trapped hole found one that is bound by 2.11 eV, but its level reached the gap's other edge, where this method can't follow it. The distortion that traps the hole costs 1.14 eV, so that its light would peak at 0.70 eV."], "on_the_method": {"known_error": "This sort of defect wasn't checked systematically, but donors' levels deeper than 0.1 eV were 0.4 eV from measured ones on average, and anion vacancies' 0.6 eV; formation energies were 0.5 eV off for Schottky and Frenkel pairs, nearly all in halides, and a like calculation of neutral oxygen vacancies was 0.8 eV off."}}, "run_times": {"this_property": ["Our DFT code, r²SCAN single point (52 atoms, 18 k-points): 28 s on 4 vCPUs (AMD EPYC).", "Our DFT code, HSE06 single point with band energies (52 atoms, 18 k-points, bands at 1 k-point): 7.7 min on 32 vCPUs (AMD EPYC).", "Our DFT code, r²SCAN single point with band energies (52 atoms, 24 k-points, bands at 4 k-points): 16 s on 16 vCPUs (AMD EPYC).", "Our DFT code, r²SCAN DFPT Γ-point phonons, permittivity and Born charges with their ground state (52 atoms, 24 k-points, further k-points of its own for the field's response): 6.4 min on 16 vCPUs (AMD EPYC).", "pydefect, finite-size charge corrections, 89 runs: 2 to 11 s each on 4 vCPUs, summing to 4.6 min.", "Its runs, timed or not, include those on the perfect crystal, and any on an element, but not those behind its hull of competing phases."]}}